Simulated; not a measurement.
{"material": "amorphous Si₇₂B₁₂Al₉Y₇ oxide", "family": "silicate glasses and oxynitrides", "design": {"base": "Si", "second": "B", "second_percent": 12, "third": "Al", "third_percent": 9, "fourth": "Y", "fourth_percent": 7, "nitrogen": 0}, "nominal_atomic_percent": {"Al": 3.15, "B": 4.2, "O": 65.03, "Si": 25.17, "Y": 2.45}, "method": "One cell of this glass, which learned potentials quenched from the melt and DFT then relaxed. One cell's values scatter about the glass's. Springs kept the hot anions from pairing. So fast a quench leaves more disorder than a real glass has, and the composition may really crystallise or unmix. VASP then calculated the cells in r²SCAN+rVV10 at one k-point, without spin. A cell counts as relaxed if no force is over 0.15 eV/Å. A learned potential proposes how the ions follow a strain or a field, and directions in which it slides are pinned. That can leave one cell's modulus a fifth too high. The moduli are Voigt's averages, an upper bound. Neighbours are counted within 1.32 times the cation's usual distance to its three nearest anions, and their means are over the cations. The mean bond length averages each kind of bond's median. The formation energy is from the elements' crystals and molecules, whose runs had their own cutoff and k-meshes, with no correction. The electrons' responses are plain r²SCAN's. The spectrum is of independent electrons on a finer mesh, with the empty bands raised by HSE06's shift. Tauc's line is fitted where α is 30,000 to 200,000 per cm, and no gap is given where it ends well below the cells' lowest transitions. The index is at 633 nm, from ε∞ in a finite field, with that spectrum's dispersion.", "check_against_measurements": {"summary": "Against measurements on dense films and bulk glasses of oxides and oxynitrides, this method's mean error, and its root-mean-square error in a change, were: density 1% low and 5% (45 cases); Young's modulus 18% low and 21% (29 cases); index 1% high and 3% (34 cases); dielectric constant κ 3% low and 37% (76 cases); Tauc gap 13% low and 23% (31 cases, and 1 with no value). Over amorphous materials of all sorts, they were 1% high and 2% for 50 bond lengths, and 1% high and 13% for 53 coordination numbers. No formation energy or thermal conductivity was compared.", "properties": {"density": {"bar": "met", "least_change_taken_as_resolved": "12%"}, "Young's modulus": {"bar": "missed, with an error in a change of 21% (23% among films), against a bar of 11% and 64% for predicting no change", "least_change_taken_as_resolved": "26%"}, "refractive index": {"bar": "missed, with an error in a change of 4.1% among films, against a bar of 3.5% and 19% for predicting no change", "least_change_taken_as_resolved": "7%"}, "dielectric constant κ": {"bar": "missed, with an error in a change of 37% (45% among films), against a bar of 15% and 90% for predicting no change", "least_change_taken_as_resolved": "45%"}, "Tauc gap": {"bar": "missed, with an error in a change of 23%, against a bar of 9% and 39% for predicting no change", "least_change_taken_as_resolved": "26%"}, "mean bond length": {"bar": "missed, with an error in a change of 2.7% among films, against a bar of 2% and 22% for predicting no change", "least_change_taken_as_resolved": "4%"}, "mean coordination number": {"bar": "missed, with an error in a change of 13% (15% among films), against a bar of 10% and 69% for predicting no change", "least_change_taken_as_resolved": "17%"}}}, "atoms_in_the_cell": {"Al": 3, "B": 5, "O": 65, "Si": 25, "Y": 2}, "density_g_per_cm3": 2.492, "youngs_modulus_gpa": 65.995, "mean_coordination": 3.971, "mean_bond_length_angstrom": 1.669, "formation_energy_ev_per_atom": -2.954, "static_dielectric_constant": 5.027, "refractive_index": 1.525, "tauc_gap_ev": 6.739, "bulk_modulus_gpa": 37.465, "shear_modulus_gpa": 27.351, "electronic_dielectric_constant": 2.297, "hse06_gap_between_levels_at_gamma_ev": 6.07, "failures": [], "structure_from_the_learned_potential": {"cubic_cell_side_angstrom": 11.137, "positions_angstrom": {"Al": [[8.897, 8.406, 6.821], [7.149, 6.939, 5.237], [10.099, 2.63, 9.087]], "B": [[7.82, 3.289, 10.644], [4.494, 8.522, 8.679], [4.053, 6.366, 0.413], [8.849, 9.744, 10.408], [0.904, 9.812, 8.326]], "O": [[7.742, 7.085, 9.669], [5.021, 4.694, 2.384], [2.462, 4.263, 2.571], [9.512, 8.558, 10.568], [1.282, 3.65, 0.358], [9.71, 7.1, 2.308], [4.795, 1.48, 8.698], [4.55, 5.413, 6.371], [7.694, 7.064, 7.073], [9.569, 10.899, 10.493], [7.575, 0.104, 3.984], [9.786, 1.272, 8.109], [7.421, 9.954, 10.408], [6.645, 3.975, 10.737], [2.952, 7.469, 6.252], [4.316, 3.923, 9.546], [6.49, 5.509, 4.397], [4.078, 0.688, 2.448], [6.583, 0.061, 6.316], [0.724, 8.568, 2.511], [10.073, 10.437, 3.069], [1.455, 8.633, 8.076], [0.285, 10.519, 7.335], [10.634, 5.357, 6.489], [0.906, 10.289, 9.629], [4.184, 9.81, 8.773], [2.272, 2.464, 9.171], [5.189, 6.122, 10.86], [8.919, 9.798, 7.937], [10.237, 6.567, 8.87], [0.493, 10.796, 1.035], [7.175, 3.334, 2.995], [9.377, 5.881, 0.101], [5.914, 2.956, 6.108], [2.832, 1.426, 0.277], [9.519, 4.368, 2.256], [3.928, 7.437, 1.256], [8.82, 6.486, 4.825], [5.516, 0.417, 0.228], [3.653, 7.441, 8.768], [9.281, 1.75, 2.827], [11.042, 4.005, 8.708], [0.214, 1.619, 10.426], [6.121, 5.481, 8.533], [3.5, 3.173, 7.092], [1.535, 6.014, 8.063], [2.998, 5.528, 0.276], [5.853, 8.266, 8.431], [3.888, 0.233, 4.924], [3.581, 6.153, 4.081], [3.822, 9.308, 3.155], [7.396, 5.789, 1.911], [9.289, 0.05, 5.844], [8.283, 2.668, 0.653], [7.899, 8.976, 5.438], [10.438, 7.926, 6.275], [3.482, 10.002, 0.683], [5.878, 9.247, 1.421], [1.667, 10.85, 3.365], [8.528, 3.166, 9.534], [0.28, 6.528, 4.213], [4.039, 3.532, 4.534], [0.82, 6.056, 1.628], [5.509, 7.646, 5.387], [7.892, 10.986, 1.54]], "Si": [[4.582, 3.837, 6.097], [6.781, 6.93, 8.408], [7.818, 10.581, 5.484], [0.023, 11.103, 10.675], [3.782, 2.706, 8.607], [10.306, 6.555, 5.42], [8.578, 3.049, 2.179], [4.196, 6.743, 5.487], [8.772, 0.222, 2.843], [6.662, 10.438, 0.666], [9.278, 6.994, 10.082], [1.86, 4.902, 1.216], [3.756, 4.696, 3.416], [1.724, 2.355, 10.654], [0.008, 5.447, 8.03], [0.149, 7.069, 2.705], [5.562, 4.842, 9.916], [3.95, 0.414, 0.83], [9.89, 11.031, 7.351], [2.369, 7.361, 7.763], [8.995, 5.811, 1.673], [6.534, 4.883, 2.958], [0.461, 10.155, 2.527], [4.278, 8.932, 1.646], [3.293, 10.811, 3.577]], "Y": [[5.617, 1.462, 4.681], [5.947, 10.928, 8.469]]}}, "structure_relaxed_by_dft": {"cubic_cell_side_angstrom": 11.104, "positions_angstrom": {"Al": [[8.839, 8.34, 6.799], [7.114, 6.951, 5.173], [10.071, 2.593, 9.051]], "B": [[7.836, 3.286, 10.64], [4.475, 8.436, 8.691], [4.053, 6.368, 0.418], [8.818, 9.683, 10.36], [0.903, 9.762, 8.336]], "O": [[7.726, 6.987, 9.592], [4.978, 4.689, 2.362], [2.423, 4.259, 2.548], [9.472, 8.49, 10.502], [1.266, 3.669, 0.3], [9.674, 7.14, 2.272], [4.81, 1.443, 8.619], [4.546, 5.479, 6.332], [7.638, 6.987, 7.007], [9.549, 10.832, 10.445], [7.538, 0.085, 3.952], [9.712, 1.235, 8.091], [7.391, 9.903, 10.379], [6.652, 3.956, 10.763], [2.946, 7.519, 6.227], [4.308, 3.824, 9.622], [6.443, 5.504, 4.379], [4.087, 0.722, 2.481], [6.554, 0.05, 6.285], [0.759, 8.57, 2.484], [10.047, 10.398, 3.077], [1.434, 8.57, 8.099], [0.254, 10.445, 7.345], [10.578, 5.308, 6.423], [0.939, 10.262, 9.63], [4.19, 9.727, 8.843], [2.278, 2.38, 9.116], [5.186, 6.095, 10.833], [8.839, 9.734, 7.911], [10.222, 6.493, 8.827], [0.492, 10.817, 1.053], [7.136, 3.33, 2.981], [9.349, 5.834, 0.11], [5.922, 3.014, 6.074], [2.825, 1.464, 0.311], [9.492, 4.397, 2.319], [3.953, 7.437, 1.268], [8.781, 6.476, 4.751], [5.517, 0.452, 0.252], [3.624, 7.359, 8.753], [9.263, 1.761, 2.877], [11.032, 3.94, 8.633], [0.199, 1.622, 10.375], [6.078, 5.376, 8.51], [3.527, 3.252, 7.114], [1.532, 5.958, 7.957], [2.98, 5.552, 0.274], [5.821, 8.164, 8.382], [3.884, 0.287, 4.958], [3.532, 6.171, 4.044], [3.817, 9.308, 3.188], [7.362, 5.793, 1.903], [9.25, 0.008, 5.818], [8.34, 2.682, 0.678], [7.856, 8.914, 5.403], [10.385, 7.875, 6.259], [3.479, 10.007, 0.721], [5.883, 9.253, 1.461], [1.669, 10.86, 3.382], [8.515, 3.161, 9.509], [0.279, 6.523, 4.172], [4.007, 3.569, 4.539], [0.793, 6.059, 1.588], [5.484, 7.693, 5.285], [7.905, 10.993, 1.512]], "Si": [[4.589, 3.895, 6.087], [6.741, 6.825, 8.352], [7.775, 10.522, 5.446], [0.028, 11.075, 10.651], [3.794, 2.67, 8.589], [10.26, 6.521, 5.369], [8.575, 3.06, 2.215], [4.169, 6.793, 5.428], [8.758, 0.231, 2.841], [6.658, 10.43, 0.672], [9.256, 6.922, 10.033], [1.835, 4.904, 1.186], [3.711, 4.702, 3.398], [1.718, 2.352, 10.601], [0.009, 5.385, 7.958], [0.15, 7.084, 2.67], [5.548, 4.782, 9.931], [3.951, 0.455, 0.858], [9.832, 10.965, 7.332], [2.353, 7.323, 7.728], [8.965, 5.819, 1.684], [6.492, 4.879, 2.938], [0.476, 10.155, 2.536], [4.278, 8.932, 1.678], [3.291, 10.815, 3.612]], "Y": [[5.615, 1.502, 4.669], [5.941, 10.836, 8.421]]}}, "run_times": ["melt and quench on the learned potential PET-MAD-S 1.6 (with VASP's single points, to correct its pressure), 6 runs (100 to 103 atoms): 4,561 to 7,177 s each on 4 vCPUs (AMD EPYC, Intel Xeon).", "r²SCAN+rVV10 relaxation in VASP, 6 runs (100 to 103 atoms): 313 to 926 s each on 16 vCPUs (AMD EPYC).", "r²SCAN response to a field in VASP, 4 runs (100 to 103 atoms): 845 to 1,879 s each on 16 vCPUs (AMD EPYC, Intel Xeon).", "r²SCAN+rVV10 force constants in VASP, 4 runs (100 to 103 atoms): 627 to 889 s each on 16 vCPUs (AMD EPYC).", "r²SCAN+rVV10 elastic constants in VASP, 6 runs (100 to 103 atoms): 819 to 2,569 s each on 16 vCPUs (AMD EPYC, Intel Xeon).", "HSE06 levels in VASP, 4 runs (100 to 103 atoms): 186 to 209 s each on 16 vCPUs (AMD EPYC).", "r²SCAN optical spectrum in VASP, 4 runs (100 to 103 atoms): 501 to 785 s each on 16 vCPUs (AMD EPYC).", "r²SCAN response to a field in VASP (again, by damped steps, as the Born charges had missed their sum rule) (103 atoms): 2,459 s on 16 vCPUs (AMD EPYC)."]}